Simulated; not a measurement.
{"fragment": "MoF3", "formula": "MoF3", "face": "Mo₃Si(110)", "about": "Part of a network of reactions for the thermal atomic layer deposition of Mo3Si on itself. The slab was cut from the crystal at rev-vdW-DF2's lattice (a = 4.891 Å), and is 6.7 Å thick, with its lowest 44% of atoms held and Si outermost. In rev-vdW-DF2 it had the lowest surface energy of 15 endings of 5 low-index faces that aren't polar, each in its smallest cell, at chemical potentials midway between those of the film's equilibria with its two neighbouring solids. In rev-vdW-DF2's tests of this slab with Cl, CO and an adatom, a finer k-mesh than the energies' moved an energy of adsorption by up to 0.008 eV (0.5%), a wider cell (where the site was the same) by 0.005 eV (0.3%), and more held layers by 0.05 eV (3.1%), where the percentages are of those energies' mean size.", "method": "Plane-wave PAW DFT. rev-vdW-DF2 made the structures and vibrations, from starts that learned potentials proposed, and r²SCAN+rVV10, optB88-vdW and RPBE are single points on those structures. optB88-vdW is close kin to rev-vdW-DF2, so their agreement shows little, and RPBE has no dispersion, so it binds large fragments too weakly. A star marks what is adsorbed. Each fragment is alone in its cell on a clean face, where a film that grows is crowded and rough. Energies are electronic, with no zero-point energy unless they say so. The slab is Mo48Si24, with its lowest 32 atoms held, in a cell of 1.35 nm² by 22.5 Å, with a dipole correction. Its k-mesh is 2×2 shifted for structures and 3×3 shifted for energies, which are extrapolated from a Gaussian smearing of 0.2 eV. Each energy had a search for lower electronic states. rev-vdW-DF2's also tested for a magnet, and the other methods have spin only where it found one. Free molecules and solids were relaxed in rev-vdW-DF2 too, in cells and meshes of their own, and each method has one cutoff for them and the slab. Atoms count as bonded within 1.22 times the sum of their covalent radii plus 0.1 Å, and hollows of different stacking aren't told apart. Wavenumbers are with the slab held still, so by the reduced mass the stretch of a bond to one of its atoms is too low, by up to about half where that atom is much the lighter.", "search": "The learned potential PET-MAD relaxed 112 starts, which were made by docking it at random sites. It then tried 64 changes to the lowest. Another learned potential relaxed 144 more starts. DFT relaxed 5 of the proposed structures.", "known_errors": ["Against 9 binding energies of H, O and small molecules on Ru, Rh and Ir, derived from measurements, the mean absolute error was 0.33 eV (29% of the mean size) in rev-vdW-DF2, 0.49 (43%) in r²SCAN+rVV10, 0.33 (29%) in optB88-vdW and 0.29 (25%) in RPBE. In rev-vdW-DF2, all of them were too strong. RPBE's error is mostly that of NH₃ and two alkanes, which it binds too weakly or not at all. In rev-vdW-DF2, 7 differences between them of over 0.2 eV (0.61 on average) were 25% off, and 100% had the right sign. So rev-vdW-DF2 missed our pass mark (0.2 eV and 25%, with differences under 50% off and 85% right in sign). Trends between faces are barely tested. No measured case had a halogen, a precursor or a large ligand, or was on Mo or a compound.", "In all 26 whole reactions that were checked against tabulated enthalpies (of metal halides, carbonyls and RuO₄), all four methods put the way from the gaseous precursor to the film too far uphill, by a mean 1.6 to 1.9 eV a molecule (47% to 57% of the mean size). Their spread doesn't show this error, and how it's shared among the steps is unknown.", "A random 75 early fragments were searched again, about three times as hard and from another seed. In rev-vdW-DF2 that found a state over 0.1 eV lower (3% of a mean formation energy) in 6 of them, by at most 0.8 eV. The larger ones among them had had about 50 to 65 starts on PET-MAD, where later ones have 112."], "first_starts_that_became_something_else_on_PET-MAD": {"MoF2* + F*": 19, "MoF* + 2 F*": 1}, "adsorption_energy_eV": {"reaction": "MoF3(g) → MoF3*", "unpaired_electrons_in_the_gas": 3, "rev-vdW-DF2": -3.8, "r²SCAN+rVV10": -3.64, "optB88-vdW": -3.72, "RPBE": -2.59, "range": "1.21 eV, 35% of their mean size (0.16 eV without RPBE)", "signs": "agree"}, "formation_energy_eV": {"reaction": "Mo(solid) + 3 HF(g) → MoF3* + 1.5 H2(g)", "rev-vdW-DF2": -2.29, "r²SCAN+rVV10": -2.5, "optB88-vdW": -2.55, "RPBE": -1.64, "range": "0.91 eV, 41% of their mean size (0.26 eV without RPBE)", "signs": "agree"}, "desorption": {"about": "Whole, by detailed balance with an ideal gas, assuming that every collision sticks with no barrier, on 15 sites a nm². It may react sooner. The adsorbate's atoms vibrate harmonically on a rigid slab, with imaginary modes and those under 50 cm⁻¹ raised to that, which understates the entropy of what is loosely bound.", "°C": [200, 300, 400], "rev-vdW-DF2_zero_point_change_on_adsorbing_eV": 0.04, "free_energy_of_adsorption_at_10_Pa_eV": {"rev-vdW-DF2": [-2.38, -2.1, -1.82], "r²SCAN+rVV10": [-2.22, -1.94, -1.66], "optB88-vdW": [-2.3, -2.02, -1.74], "RPBE": [-1.17, -0.89, -0.61]}, "log10_rate_constant_per_s": {"rev-vdW-DF2": [-21.5, -14.7, -9.9], "r²SCAN+rVV10": [-19.9, -13.3, -8.7], "optB88-vdW": [-20.7, -14.0, -9.3], "RPBE": [-8.7, -4.1, -0.8], "range": [12.8, 10.6, 9.1], "range_without_RPBE": [1.6, 1.4, 1.2]}}, "in_rev-vdW-DF2": {"bonded": "Mo to 3 Mo and 3 Si; F to 1 Si (×2)", "bonds_to_the_slab_Å": {"Mo1–Mo(s)": [2.45, 3.02, 3.02], "Mo1–Si(s)": [2.56, 2.9, 2.9], "F3–Si(s)": [1.74], "F4–Si(s)": [1.74]}, "own_bonds_Å": {"Mo1–F2": 1.89, "Mo1–F3": 2.24, "Mo1–F4": 2.24}, "bader_charge_e": -1.21, "bader_charges_e": {"Mo1": 1.06, "F2": -0.6, "F3": -0.84, "F4": -0.84}, "work_function_eV": {"clean": 4.7, "with_it": 5.28}, "d_band_centre_of_the_bonded_atoms_when_clean_eV": -0.36, "largest_move_of_a_slab_atom_Å": 0.14, "wavenumbers_cm-1": "61 101 132 141 161 191 195 260 272 461 467 612", "poses_and_their_eV_above_it_on_the_structures_mesh": [["Mo to 3 Mo and 3 Si; F to 1 Si (×2)", 0.0], ["Mo to 3 Mo and 3 Si; F to 1 Si (×3)", 0.31], ["Mo to 3 Mo and 2 Si; F to 1 Mo (×2)", 0.42], ["Mo to 4 Mo and 2 Si; F to 1 Mo (×2); F to 1 Si", 0.44], ["Mo to 2 Mo and 2 Si; F to 1 Mo (×2)", 0.55]], "structure_Å": "Mo1 0.00 0.00 1.11; F2 -0.13 -0.18 2.98; F3 -1.93 1.02 1.60; F4 1.60 -1.48 1.60; Mo(s) -0.63 1.27 -1.56; Mo(s) 1.41 -0.17 -1.56; Mo(s) -1.03 -1.46 -0.57; Si(s) 1.36 1.92 0.09; Si(s) -2.65 0.56 0.08; Si(s) 1.41 -2.31 0.08"}, "run_times": ["a search for a fragment's poses with the learned potential PET-MAD (76 atoms): 522 s on 16 vCPUs (AMD EPYC).", "relaxations with a learned potential, and not DFT (76 atoms): 15 s on one shared H100.", "rev-vdW-DF2 relaxation of a slab, 6 runs (72 to 76 atoms): 31 to 257 s each on 16 vCPUs (AMD EPYC).", "rev-vdW-DF2 single point on a slab, with a search for lower electronic states, 3 runs (72 to 76 atoms): 19 to 508 s each on 16 vCPUs (AMD EPYC).", "r²SCAN+rVV10 single point on a slab, with a search for lower electronic states, 2 runs (72 to 76 atoms): 95 to 241 s each on 16 vCPUs (AMD EPYC).", "optB88-vdW single point on a slab, with a search for lower electronic states, 2 runs (72 to 76 atoms): 30 to 75 s each on 16 vCPUs (AMD EPYC).", "RPBE single point on a slab, with a search for lower electronic states, 2 runs (72 to 76 atoms): 39 to 57 s each on 16 vCPUs (AMD EPYC).", "rev-vdW-DF2 force constants of an adsorbate by finite differences in the DFT code (76 atoms): 434 s on 16 vCPUs (Intel Xeon)."]}